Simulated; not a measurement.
{"formula": "Ga2GeO5", "space_group": "Cmcm", "property": "quasiparticle band gap", "method": {"name": "G₀W₀ from r²SCAN, without phonons or spin–orbit coupling, but for the values that name the coupling", "program": "dft", "known_error": "In our tests on 25 oxides such as SnO₂, CaO and LaAlO₃, G₀W₀ from r²SCAN missed 12 measured band gaps by 0.4 eV on average, either way, and lay 0.3 above 13 edges of absorption."}, "notes": ["For the gap with spin–orbit coupling, each band edge is moved as the coupling moves it in r²SCAN.", "Excitons absorb light below this gap: by some tens of meV in a covalent semiconductor, by up to several tenths of an eV in an oxide, and by 1 to 4 eV where molecular ions or separate groups, such as NO₂⁻ or VO₄³⁻, hold them.", "The DFT code gives the quasiparticle levels, and our own scripts extrapolate them in plane waves and k-points and interpolate them onto a denser mesh of k-points.", "Coordinates of k are in the reciprocal axes of the conventional cell."], "structure": {"cell": {"a": 3.65, "b": 9.767, "c": 9.594}, "sites": [["Ga", "8f", 0, 0.133, 0.0678], ["Ge", "4c", 0, 0.8149, 0.25], ["O", "4c", 0, 0.2566, 0.25], ["O", "8f", 0, 0.0549, 0.6157], ["O", "8f", 0, 0.3112, 0.589]], "relaxed_in": "r²SCAN", "starting_structure": "a calculated one from the Alexandria database"}, "values": {"band_gap_eV": 5.24, "gap_type": "indirect", "valence_top_at": "near k = (0.44, 0.78, 0)", "conduction_bottom_at": "Γ", "least_direct_gap_eV": 5.46, "least_direct_gap_at": "Γ", "numerical_error_eV": 0.07, "quasiparticle_weight_at_valence_top": 0.79, "quasiparticle_weight_at_conduction_bottom": 0.84, "gap_between_the_same_states_in_r²SCAN_eV": 3.45, "gap_between_the_same_states_with_bare_exchange_eV": 12.9, "band_gap_with_spin_orbit_eV": 5.24, "least_direct_gap_with_spin_orbit_eV": 5.47}, "ground_state": {"method": "r²SCAN", "program": "dft", "energy_above_hull_meV_per_atom": 56, "band_gap_eV": 3.45, "magnetic_order": "none"}, "notes_on_the_results": {"notes": ["On 24 k-points, with the screening and the empty bands cut off at 100 eV, G₀W₀'s gap is an unconverged 4.92 eV. Extrapolating the mesh, from 12 and 24 points, changes that by 0.00 eV. Extrapolating the basis, by runs with harder PAW files and cutoffs of up to 260 eV on a coarser mesh, and by a remainder that is fitted to higher cutoffs in small cells, changes it by +0.32 eV. An edge lies between the mesh's points, where the correction is interpolated. The numerical error is about ±0.07 eV, mostly from the basis.", "Spin–orbit coupling changes r²SCAN's gap by under 0.02 eV."]}, "run_times": {"this_property": ["G₀W₀@r²SCAN quasiparticle energies with their ground state, 5 runs (16 atoms): from 19 s (5 k-points, 458 bands, 100 eV screening cutoff) to 81 s (5 k-points, 909 bands, 165 eV screening cutoff) on 4 vCPUs (Intel Xeon), summing to 4.3 min.", "G₀W₀@r²SCAN quasiparticle energies with their ground state (16 atoms, 5 k-points, 1,714 bands, 260 eV screening cutoff): 33 s on 16 vCPUs (AMD EPYC).", "r²SCAN single point with band energies, 2 runs (16 atoms, 81 k-points): 9 s (bands at 2 k-points) and 11 s (bands at 11 k-points) on 4 vCPUs (Intel Xeon).", "r²SCAN+SOC single point with band energies (16 atoms, 81 k-points, with a search for the band edges over many further k-points): 8 s on 16 vCPUs (AMD EPYC).", "Together these used 29 vCPU-minutes."]}}